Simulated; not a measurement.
{"step": "cyclo[C(CH3)CH2CH2CH2CH2CH2]* → cyclo[C(CH3)CH2CH2CH2CH2CH]* + H*", "face": "Mo(110)", "about": "Part of a network of reactions for the thermal atomic layer deposition of Mo on itself. The slab was cut from the crystal at rev-vdW-DF2's lattice (a = 3.149 Å), and is 6.7 Å thick, with its lowest 50% of atoms held. In rev-vdW-DF2's tests of this slab with Cl, CO and an adatom, a finer k-mesh than the energies' moved an energy of adsorption by up to 0.03 eV (1.5%), a wider cell (where the site was the same) by 0.02 eV (0.8%), and more held layers by 0.02 eV (0.9%), where the percentages are of those energies' mean size. ", "method": "Plane-wave PAW DFT in our DFT code. rev-vdW-DF2 made the structures and vibrations, from starts that learned potentials proposed, and r²SCAN+rVV10, optB88-vdW and RPBE are single points on those structures. optB88-vdW is close kin to rev-vdW-DF2, so their agreement shows little, and RPBE has no dispersion, so it binds large fragments too weakly. A star marks what is adsorbed. Each fragment is alone in its cell on a clean face, where a film that grows is crowded and rough. Energies are electronic, with no zero-point energy unless they say so. The slab is Mo64, with its lowest 32 atoms held, in a cell of 1.12 nm² by 25 Å, with a dipole correction. Its k-mesh is 2×2 shifted for structures and 3×3 for energies, which are extrapolated from a Gaussian smearing of 0.2 eV. Each energy had a search for lower electronic states. rev-vdW-DF2's also tested for a magnet, and the other methods have spin only where it found one. Wavenumbers are with the slab held still, so by the reduced mass the stretch of a bond to one of its atoms is too low, by up to about half where that atom is much the lighter. Reactants and products are each at their lowest found, and apart, from runs that aren't among those timed here. Atoms count as bonded within 1.22 times the sum of their covalent radii plus 0.1 Å, and hollows of different stacking aren't told apart.", "search": "The learned potential PET-MAD began 18 scans and 40 guesses with the bonds half made, and refined the lowest, which it also tried at 24 other places. Another learned potential climbed from 32 copies of the lowest tops. DFT tried 4 of the lowest paths, and a lower one may exist. Moves between sites and conformers are taken to be faster than the step. One calculator jumped between all these structures, which is the likely cause of any warning on its trajectory's energy.", "known_errors": ["Against 15 barriers of small molecules on Ru, Rh, Ir and NiAl, derived from measurements (three are those of functionals that match molecular beams, one of them RPBE), the mean absolute error was 0.41 eV (46% of the mean size) in rev-vdW-DF2, 0.50 (55%) in r²SCAN+rVV10, 0.35 (39%) in optB88-vdW and 0.16 (18%) in RPBE. On average rev-vdW-DF2 put the 7 from the gas 0.56 eV (77%) too low, the 5 splittings on the surface 0.29 eV (31%) too low and the 3 recombinations 0.28 eV (22%) too high. In rev-vdW-DF2, 29 differences between them of over 0.2 eV (0.87 on average) were 58% off, and 86% had the right sign. So rev-vdW-DF2 missed our pass mark (0.2 eV and 25%, with differences under 50% off and 85% right in sign). RPBE met it. Trends between faces are barely tested. No measured case had a halogen, a precursor or a large ligand, or was on Mo or a silicide.", "A random 162 steps were searched again on PET-MAD alone, about three times as hard and from another seed. In rev-vdW-DF2 its top was over 0.1 eV lower (about 14% of a typical barrier) in 24, and that much higher in 11. Only 10 of the lower ones were converged saddles that lead to the products, and those were at most 0.5 eV lower.", "As a test of the program alone, VASP made r²SCAN+rVV10 single points on the same structures for 1099 steps of smaller fragments without spin. Its barriers differed from our DFT code's by a mean 0.004 eV (0.6% of their mean size), and by at most 0.03."], "outcome": "The top is a saddle that was converged on DFT's forces, with a negative curvature along its mode. DFT relaxations from its two sides gave the structures before and after it. Those could stop at 0.05 eV/Å, so either may be a shelf and no true minimum.", "top_above_the_reactants_eV": {"rev-vdW-DF2": 0.18, "r²SCAN+rVV10": 0.2, "optB88-vdW": 0.2, "RPBE": 0.32, "range": "0.14 eV, 62% of their mean size (0.02 eV without RPBE)"}, "reaction_energy_eV": {"rev-vdW-DF2": -0.79, "r²SCAN+rVV10": -0.87, "optB88-vdW": -0.73, "RPBE": -0.51, "range": "0.36 eV, 50% of their mean size (0.14 eV without RPBE)", "signs": "agree"}, "rates": {"about": "By transition-state theory, at kT/h over the highest in free energy of the top and the two sides, with no tunnelling, diffusion or count of equivalent paths. Where two fragments meet, a constant is per site, and is to be multiplied by both coverages. The adsorbate's atoms vibrate harmonically on a rigid slab, with imaginary modes and those under 50 cm⁻¹ raised to that, which understates the entropy of what is loosely bound.", "°C": [200, 300, 400], "forward": {"rev-vdW-DF2_zero_point_change_to_the_top_eV": -0.12, "rev-vdW-DF2_prefactor_over_the_top_at_300_°C_per_s": "6.3e+12", "log10_rate_constant_per_s": {"rev-vdW-DF2": [12.0, 12.2, 12.4], "r²SCAN+rVV10": [11.9, 12.1, 12.3], "optB88-vdW": [11.8, 12.0, 12.2], "RPBE": [10.5, 11.0, 11.3], "range": [1.5, 1.2, 1.1], "range_without_RPBE": [0.2, 0.2, 0.2]}}, "backward": {"rev-vdW-DF2_zero_point_change_to_the_top_eV": 0.04, "rev-vdW-DF2_prefactor_over_the_top_at_300_°C_per_s": "3.9e+13", "log10_rate_constant_per_s": {"rev-vdW-DF2": [2.7, 4.6, 6.0], "r²SCAN+rVV10": [1.8, 3.9, 5.4], "optB88-vdW": [3.1, 5.0, 6.3], "RPBE": [4.2, 5.9, 7.1], "range": [2.4, 2.0, 1.7], "range_without_RPBE": [1.3, 1.1, 0.9]}}}, "in_rev-vdW-DF2": {"apart": {"cyclo[C(CH3)CH2CH2CH2CH2CH2]*": "C to 1 Mo (×4); H to 1 Mo (×3)", "cyclo[C(CH3)CH2CH2CH2CH2CH]*": "H to 1 Mo (×3); C to 1 Mo (×2); C to 3 Mo", "H*": "H to 3 Mo"}, "along_the_path": {"before": {"eV_against_the_top_on_the_structures_mesh": -0.08, "parting_C6–H7_Å": 1.2, "bonded": "C to 1 Mo (×4); H to 1 Mo (×3)"}, "top": {"eV_against_the_top_on_the_structures_mesh": 0.0, "parting_C6–H7_Å": 1.49, "bonded": "H to 1 Mo (×3); C to 1 Mo (×2)"}, "after": {"eV_against_the_top_on_the_structures_mesh": -0.36, "parting_C6–H7_Å": 2.33, "bonded": "C to 1 Mo (×4); H to 1 Mo (×2); H to 3 Mo"}}, "at_the_top": {"bonds_to_the_slab_Å": {"H3–Mo(s)": [2.15], "C5–Mo(s)": [2.39], "C6–Mo(s)": [2.44], "H7–Mo(s)": [1.82], "H20–Mo(s)": [1.99]}, "own_bonds_Å": {"C1–C5": 1.52, "C5–C6": 1.46, "C6–C9": 1.53, "C9–C12": 1.52, "C12–C15": 1.52, "C5–C18": 1.53, "C15–C18": 1.54, "C18–H20": 1.15}, "bader_charge_e": -0.52, "bader_charges_e": {"C1": -0.03, "C5": -0.19, "C6": -0.1, "C9": 0.05, "C12": 0.04, "C15": 0.05, "C18": -0.01}, "work_function_eV": {"clean": 4.84, "with_it": 3.73}, "d_band_centre_of_the_bonded_atoms_when_clean_eV": -0.21, "largest_move_of_a_slab_atom_Å": 0.16, "wavenumbers_cm-1": "763i 54 62 80 129 168 174 214 278 320 328 402 408 434 480 596 642 720 785 835 861 870 932 964 985 1016 1038 1067 1073 1108 1133 1141 1234 1240 1249 1292 1309 1319 1321 1324 1364 1372 1407 1418 1432 1470 1497 1672 2407 2544 2771 2880 2891 2909 2922 2969 2974 2983 2988 2994", "structure_Å": "C1 0.00 0.00 2.70; H2 -0.01 -1.10 2.66; H3 -0.89 0.41 2.13; H4 -0.28 0.29 3.74; C5 1.33 0.61 2.31; C6 2.49 -0.24 2.56; H7 3.29 -0.73 1.39; H8 2.21 -1.27 2.84; C9 3.67 0.25 3.39; H10 4.62 -0.17 3.02; H11 3.54 -0.17 4.41; C12 3.76 1.77 3.51; H13 4.11 2.21 2.56; H14 4.52 2.04 4.26; C15 2.40 2.35 3.86; H16 2.01 1.88 4.79; H17 2.45 3.43 4.05; C18 1.41 2.08 2.72; H19 0.41 2.45 2.96; H20 1.84 2.81 1.95; Mo(s) -0.55 0.00 0.04; Mo(s) 2.18 0.02 0.15; Mo(s) 1.30 2.61 0.04"}}, "run_times": ["a search for a fragment's poses with the learned potential PET-MAD (84 atoms): 462 s on 16 vCPUs (AMD EPYC).", "a search for a step's saddles with the learned potential PET-MAD (84 atoms): 1,707 s on 16 vCPUs (AMD EPYC).", "rev-vdW-DF2 search for a saddle and its ends in our DFT code, with the learned potential PET-MAD choosing the steps, 2 runs (84 atoms): 528 to 1,254 s each on 16 vCPUs (AMD EPYC, Intel Xeon).", "rev-vdW-DF2 relaxation of a slab in our DFT code (64 atoms): 29 s on 16 vCPUs (AMD EPYC).", "rev-vdW-DF2 single point on a slab in our DFT code, with a search for lower electronic states, 3 runs (64 to 84 atoms): 20 to 490 s each on 16 vCPUs (AMD EPYC).", "r²SCAN+rVV10 single point on a slab in our DFT code, with a search for lower electronic states, 2 runs (64 to 84 atoms): 166 to 251 s each on 16 vCPUs (AMD EPYC).", "optB88-vdW single point on a slab in our DFT code, with a search for lower electronic states, 2 runs (64 to 84 atoms): 41 to 77 s each on 16 vCPUs (AMD EPYC).", "RPBE single point on a slab in our DFT code, with a search for lower electronic states, 2 runs (64 to 84 atoms): 45 to 102 s each on 16 vCPUs (AMD EPYC).", "searches for saddles and their ends with a learned potential, and not DFT (84 atoms): 15 s on one shared H100.", "rev-vdW-DF2 force constants of an adsorbate by finite differences in our DFT code, 4 runs (84 atoms): 603 to 1,174 s each on 16 vCPUs (AMD EPYC, Intel Xeon)."]}